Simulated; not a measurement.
{"film": "amorphous In–Ga oxide (In:Ga = 1:1)", "defect": "one added O", "series": "Added O atoms in amorphous In–Ga oxide (In:Ga = 1:1), from site to site", "method": "Plane-wave PAW DFT in our DFT code, at the one k-point (¼, ¼, ¼) and at the film's own fixed lattice. r²SCAN found the structures, with the middle of a smooth cutoff at 330 eV in the searches and then at 540 eV. HSE06, DD-PBE0 and HISS are single points at those structures, at 510 eV. DD-PBE0 has 1/ε∞ = 0.275 of exact exchange, by the film's calculated ε∞, and HISS is a double range-separated hybrid. An even number of electrons was relaxed without spin, and then tested for a lower magnetic state in r²SCAN, but in the hybrids only at a peroxide's saddles with a narrow gap. \"HSE06, relaxed\" is no single point, but has each structure converged again in HSE06. At each charge DFT relaxed starting structures about the site. Where a first round of those gave a form of the wanted sort, with an even number of electrons, a learned potential proposed more. The lowest form of that sort was taken, which needn't be the lowest in the cell. Where hops were searched, it then settled, step by step, into any lower minimum that it reaches with its charge kept, either over less than 0.2 eV or, if that minimum is no hop away, by a way no higher than its lowest hop. The film wasn't annealed about it. At −2 the added O is an oxide ion like the rest, and is taken to be the one that is left over when all O are matched to the perfect film's sites by the least movement. At 0 two O are bonded, as a peroxide. The first starts lay within about 3.5 Å of the chosen O, and were followed wherever they relaxed to. The charge −1, which has one hole within 4.2 Å of the added O, was searched from their forms. A single hole counts as trapped if two atoms have at least 0.45 of its spin in r²SCAN, by Hirshfeld's moments. r²SCAN tends to spread a hole, and to distort the film too little about it. It may find none where a hybrid would, and the hybrids' single points may bind one too weakly. That, or a missed form, would make the correlation energy U too low. So a hole was also relaxed in HSE06 directly, with the metals pushed back from one O near the defect, and the spin set there. It began from r²SCAN's lowest minimum, or from the form with no hole, and r²SCAN's starts may include its result. In \"HSE06, relaxed\", levels and comparisons between sites take the lower of the two forms, unless that hole went over 4.2 Å away. Where it's over 0.1 eV the lower, those comparisons leave out the other methods' values that involve this charge, as a film's means always do. They leave out those values in every method where HSE06's hole didn't stay at the defect, and r²SCAN's lies over 0.2 eV above one that spread or went elsewhere. A formation energy has the Fermi level at the same method's conduction edge, counts O from ½O₂ at rest, and has Kumagai and Oba's correction for a charge's images. A level (q/q′) is the Fermi level at which those charges' lowest forms tie. Unless they say otherwise, levels are counted from the same method's conduction edge in the perfect cell, with its atoms at rest, so a positive one is in the band. The valence edge is that cell's highest filled level, and a level under it means that the holes would rather be in the band. Two charges' forms may lie at different places, and what is calculated from both then includes the energy of that move. The edges are from a 2×2×2 mesh through Γ. Electrons that spread over more than a quarter of the atoms are the band's, and give no value. Atoms' charges and spins, lengths and harmonic wavenumbers are r²SCAN's, the last with all but the defect's own atoms held. A free energy adds the ideal gases, those atoms' modes and an O₂'s spin states, less the chosen O's three modes for each O of the film that those atoms include or replace, and no other change in the film's vibrations or edges. To see whether the glass itself had relaxed, each of r²SCAN's forms was undone and relaxed, which can miss a gain. A form one hop away wasn't, and may include one. It's the end of a hop that was recorded, and others may end lower. In, Ga and Zn count as bonded to O, F or N within 2.65, 2.35 and 2.5 Å, and to Cl within 0.35 more. Two anions are bonded within 2.1 Å, or 2.3 with Cl. A metal's count of O leaves out an added O₂. Its bond to O is broken or made if it passes that length by 0.15 Å on both sides. Coordinates are in Å from the middle of the defect's anions, or from the O that has most of a lone hole, as are a form's distances to the chosen site and to other forms. The film's change leaves out any atom that is added or taken out, with its bonds.", "film's_making": "The film is modelled by 8 cubic, periodic and stoichiometric cells of 180 atoms, with no surface and no hydrogen of their own. A learned potential cooled each from a melt, at 10 K/ps from 1,900 to 700 K, at no pressure. r²SCAN relaxed the cells to zero pressure, though a cube keeps a shear stress of about 1 GPa, and aged them: it put a vacancy (neutral, and +2) or a proton at each O, or a hydride beside each metal atom, relaxed, undid that and relaxed again, and kept any form that was over 0.04 eV lower with no O–O or metal–metal bond. A wider search can still find lower ones. A sputtered or ALD film isn't made so, and its structure may differ.", "known_errors": "At 30 sites of ten such defects in three compositions, r²SCAN's search was repeated with up to twice the starts and other random shakes. Of their 55 forms, 51 kept their energy within 0.05 eV. The other four differed by 0.3 to 0.5 eV (20 to 35% of r²SCAN's mean gap), two each way, so a search can miss a lower form. In cells four times as large, relaxed again in r²SCAN at the lower cutoff and with no new search, 55 formation energies moved by 0.13 eV, and 39 levels by 0.12 (root mean squares; both about 9% of that gap). Those of charged added O, of two holes and of two trapped electrons moved by up to 0.5. At the same structures, 16 r²SCAN levels differed in VASP by 0.04 eV, and 47 formation energies by 0.08 (root mean squares; 3 and 6% of that gap). From each method's conduction edge, 27 two-electron levels of added O, and of N, F or Cl in an O's place, lay on average 0.60 eV higher in r²SCAN than in the RPA with G₀W₀'s edge, and 0.42 higher in HSE06 (20 and 14% of G₀W₀'s gap). DD-PBE0's and HISS's differed from the RPA's by 2 and 4% of it (root mean squares).", "lab_check": "No energy or level of this defect in an amorphous film was compared with a measurement, so those and their trends with composition are unchecked. We found no sound measured energy of a peroxide of In, Ga or Zn. In crystals, the enthalpies of making Li₂O₂, SrO₂ and BaO₂ from their metals' oxides and O₂ were compared with measured ones, at 298 K and with r²SCAN's harmonic modes. HSE06's were too high by 0.29 eV for each added O (a root mean square; 49% of their size), which misses our bar of 0.2 eV, DD-PBE0's by 49%, HISS's by 41% and r²SCAN's by 27%. HSE06's changes between metals were off by 17% of the measured changes, within our bar of 50%. HSE06's gap of amorphous InGaZnO₄ is 21% under measured ones, and DD-PBE0's and HISS's are 8 to 9% over.", "cell": {"atoms": "In36 Ga36 O108", "side_Å": 13.23, "film's_density_g/cm³": 6.02}, "site": "cell 6, site 79, an O that was chosen at random, apart from its cell's others", "cell's_gap_eV": {"r²SCAN": 1.8, "HSE06": 2.84, "DD-PBE0": 3.78, "HISS": 3.79, "HSE06, relaxed": 2.9}, "calculated_static_permittivity_in_the_correction": 12.9, "charges": [{"charge": "0", "starting_structures": "45", "it_is": "a peroxide ion", "bonds": ["O–O at 1.471 Å"], "its_anions": [{"atom": "O", "its_metals_(and_how_many_O_each_has)": "In at 2.17 Å (6 O), In at 2.19 Å (6 O)", "Bader_charge_e": -0.71}, {"atom": "O", "its_metals_(and_how_many_O_each_has)": "Ga at 1.96 Å (4 O), Ga at 2.20 Å (5 O), In at 2.29 Å (5 O)", "Bader_charge_e": -0.75}], "from_the_chosen_site_Å": 2.73, "film's_change": {"furthest_move": "O by 0.52 Å", "move_over_0.5_Å": "1 O", "bonds_broken": "1 In–O"}, "atoms_within_3.5_Å_xyz": "O -0.66 0.29 -0.16; O 0.66 -0.29 0.16; Ga 0.33 -2.05 -0.63; In 1.67 1.27 -1.18; Ga 1.18 0.92 1.93; In -2.15 0.66 1.38; In -1.40 0.31 -2.22; O 1.22 2.34 0.53; O -0.08 -1.45 -2.30; O -0.44 0.76 2.71; O -0.96 -2.81 0.38; O 0.33 1.45 -2.68; O -2.88 0.87 -0.68; O 2.48 -0.40 2.08; O 3.10 -0.25 -1.05", "its_own_atoms'_wavenumbers_cm⁻¹": [905, 531, 469, 342, 306, 214], "formation_energy_eV": {"r²SCAN": 0.91, "HSE06": 1.09, "DD-PBE0": 1.07, "HISS": 0.96, "HSE06, relaxed": 1.07}, "to_add_for_a_free_energy_eV": {"against": "0.2 bar of O₂"}}, {"charge": "−1", "starting_structures": "16, of which 5 trapped their charge on other atoms", "its_anions": [{"atom": "O", "its_metals_(and_how_many_O_each_has)": "Ga at 1.94 Å (5 O), In at 2.05 Å (6 O), In at 2.06 Å (4 O)", "Bader_charge_e": -1.27, "spin": 0.07}], "atoms_with_at_least_0.1_of_the_hole's_spin": [{"atom": "O", "its_metals_(and_how_many_O_each_has)": "In at 2.14 Å (6 O), In at 2.26 Å (6 O), In at 2.40 Å (6 O)", "Bader_charge_e": -0.94, "spin": 0.61, "is_the_defect's_own_atom": false}, {"atom": "O", "its_metals_(and_how_many_O_each_has)": "In at 2.13 Å (6 O), In at 2.16 Å (6 O), In at 2.19 Å (6 O)", "Bader_charge_e": -1.18, "spin": 0.26, "from_the_first_Å": 2.39, "is_the_defect's_own_atom": false}], "from_the_chosen_site_Å": 3.08, "film's_change": {"furthest_move": "O by 1.37 Å", "move_over_0.5_Å": "4 O and 1 Ga", "bonds_broken": "1 In–O and 1 Ga–O", "bonds_made": "2 In–O and 2 Ga–O"}, "atoms_within_3.5_Å_xyz": "O 0.00 0.00 0.00; Ga 1.62 0.47 0.95; In 0.45 0.75 -1.86; In -1.49 -1.39 0.33; O 0.54 1.72 1.93; O 1.83 -1.41 1.41; O 2.45 0.82 -0.88; O -0.09 -1.55 -2.26; O -0.11 2.75 -1.13; O -2.16 -0.49 2.13; O -2.56 1.75 0.08; O -0.38 -3.05 0.69; In -0.94 2.91 0.88; Ga 1.44 -2.87 0.34; O -1.58 0.89 -2.70; O -2.94 -1.29 -1.10", "formation_energy_eV": {"r²SCAN": 0.34, "HSE06": 0.63, "DD-PBE0": 0.23, "HISS": 0.24, "HSE06, relaxed": 0.59}, "of_which_the_images'_correction_in_r²SCAN_eV": 0.09, "the_hole_as_it_relaxed_in_HSE06_directly,_with_that_method's_lengths_and_spins": {"its_anions": [{"atom": "O", "its_metals_(and_how_many_O_each_has)": "In at 2.13 Å (6 O), In at 2.24 Å (6 O), In at 2.51 Å (6 O)", "spin": 0.69}], "atoms_with_at_least_0.1_of_the_hole's_spin": [{"atom": "O", "its_metals_(and_how_many_O_each_has)": "In at 2.13 Å (6 O), In at 2.24 Å (6 O), In at 2.51 Å (6 O)", "spin": 0.69, "is_the_defect's_own_atom": true}, {"atom": "O", "its_metals_(and_how_many_O_each_has)": "In at 2.11 Å (6 O), In at 2.14 Å (6 O), In at 2.19 Å (6 O)", "spin": 0.24, "from_the_first_Å": 2.33, "is_the_defect's_own_atom": false}], "from_the_chosen_site_Å": 5.04, "from_the_other_charges'_forms_Å": {"0": 5.3, "−2": 3.1}, "film's_change": {"furthest_move": "O by 1.39 Å", "move_over_0.5_Å": "4 O and 1 Ga", "bonds_broken": "3 In–O and 1 Ga–O", "bonds_made": "1 In–O and 2 Ga–O"}, "formation_energy_eV": {"HSE06, relaxed": 0.59}}}, {"charge": "−2", "starting_structures": "39", "it_is": "an oxide ion", "its_anions": [{"atom": "O", "its_metals_(and_how_many_O_each_has)": "Ga at 1.91 Å (5 O), In at 2.06 Å (5 O), In at 2.07 Å (6 O)", "Bader_charge_e": -1.3}], "from_the_chosen_site_Å": 3.03, "film's_change": {"furthest_move": "O by 1.18 Å", "move_over_0.5_Å": "5 O, 1 Ga and 1 In", "bonds_broken": "2 In–O and 1 Ga–O", "bonds_made": "3 In–O and 2 Ga–O"}, "atoms_within_3.5_Å_xyz": "O 0.00 0.00 0.00; Ga 1.68 0.30 0.85; In -1.29 -1.60 0.00; In 0.47 0.44 -1.97; O 0.66 1.58 1.88; O 2.48 0.58 -1.00; O 1.86 -1.59 1.30; O -0.07 2.51 -1.26; O -0.16 -1.80 -2.18; In -0.86 2.63 0.74; O -2.06 -0.79 1.95; O -2.54 1.55 -0.06; O -1.54 0.66 -2.84; O -0.31 -3.26 0.63; In -0.74 0.35 3.24; Ga 1.52 -3.12 0.29; O -2.90 -1.50 -1.25", "its_own_atoms'_wavenumbers_cm⁻¹": [622, 528, 320], "formation_energy_eV": {"r²SCAN": -0.94, "HSE06": -0.91, "DD-PBE0": -1.71, "HISS": -1.68, "HSE06, relaxed": -0.95}, "of_which_the_images'_correction_in_r²SCAN_eV": 0.36, "to_add_for_a_free_energy_eV": {"against": "0.2 bar of O₂"}}], "between_the_charges'_forms_in_r²SCAN_Å": {"0 and −1": 4.7, "0 and −2": 4.8, "−1 and −2": 0.3}, "levels_from_the_conduction_edge_eV": {"(0/−2)": {"r²SCAN": -0.92, "HSE06": -1.0, "DD-PBE0": -1.39, "HISS": -1.32, "HSE06, relaxed": -1.01}, "(0/−1)": {"r²SCAN": -0.57, "HSE06": -0.46, "DD-PBE0": -0.84, "HISS": -0.72, "HSE06, relaxed": -0.48}, "(−1/−2)": {"r²SCAN": -1.27, "HSE06": -1.54, "DD-PBE0": -1.93, "HISS": -1.91, "HSE06, relaxed": -1.55}}, "those_levels_over_the_valence_edge_eV": {"(0/−2)": {"r²SCAN": 0.88, "HSE06": 1.84, "DD-PBE0": 2.39, "HISS": 2.47, "HSE06, relaxed": 1.89}, "(0/−1)": {"r²SCAN": 1.23, "HSE06": 2.38, "DD-PBE0": 2.94, "HISS": 3.07, "HSE06, relaxed": 2.42}, "(−1/−2)": {"r²SCAN": 0.53, "HSE06": 1.3, "DD-PBE0": 1.84, "HISS": 1.87, "HSE06, relaxed": 1.36}}, "correlation_energy_U,_the_second_electron's_level_less_the_first's_eV": {"r²SCAN": -0.71, "HSE06": -1.08, "DD-PBE0": -1.1, "HISS": -1.19, "HSE06, relaxed": -1.06}, "stablest_of_these_charges_at_the_conduction_edge,_before_any_hop": {"r²SCAN": "−2", "HSE06": "−2", "DD-PBE0": "−2", "HISS": "−2", "HSE06, relaxed": "−2"}, "those_methods_agree_on_it": true, "notes": ["At charge −2, this is the form into which it settled while its hops were searched, 0.13 eV under the first search's lowest in r²SCAN.", "At charge −1, the film doesn't go back once the defect is undone, but in r²SCAN stays 0.06 eV over where it began.", "At charge −2, the film doesn't go back once the defect is undone, but in r²SCAN stays 0.06 eV over where it began."], "note_on_the_runs": "A run of rough relaxations has up to four, with the time of all and the steps of the longest.", "run_times": ["rough r²SCAN relaxations of a search, in our DFT code, 48 runs (180 to 181 atoms): 155 to 3,550 s each on 4 vCPUs (AMD EPYC, Intel Xeon).", "relaxations with a learned potential, and not DFT, 2 runs (181 atoms): 8 to 9 s each on one shared H100.", "r²SCAN relaxation and single point, in our DFT code, 8 runs (180 to 181 atoms): 233 to 433 s each on 8 vCPUs (AMD EPYC, Intel Xeon).", "single points in HSE06, DD-PBE0, HISS, with the search for lower states, in our DFT code, 4 runs (181 atoms): 43 to 92 s each on one H100.", "HSE06 relaxation and single point, in our DFT code, 5 runs (181 atoms): 26 to 55 s each on one H100.", "r²SCAN force constants by finite differences, in our DFT code, 4 runs (180 to 181 atoms): 290 to 605 s each on 8 vCPUs (AMD EPYC, Intel Xeon).", "the molecule O₂ in each method, in our DFT code (2 atoms): 256 s on 8 vCPUs (AMD EPYC).", "single points in HSE06, DD-PBE0, HISS, with the search for lower states, in our DFT code (181 atoms): 6,459 s on 16 vCPUs (Intel Xeon).", "HSE06 relaxation and single point, in our DFT code, 2 runs (181 atoms): 1,669 to 2,026 s each on 16 vCPUs (AMD EPYC, Intel Xeon).", "rough r²SCAN relaxations of a search, in our DFT code (180 atoms): 53 s on 8 vCPUs (AMD EPYC).", "single points in HSE06, DD-PBE0, HISS, with the search for lower states, in our DFT code (180 atoms): 57 s on one H200.", "HSE06 relaxation and single point, in our DFT code (180 atoms): 28 s on one H200.", "single points in r²SCAN, HSE06, DD-PBE0, HISS, with the search for lower states, in our DFT code (180 atoms): 139 s on one H200.", "single points in HSE06, with the search for lower states, in our DFT code (180 atoms): 39 s on one H200."]}